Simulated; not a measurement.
{"formula": "PbBiO2I", "space_group": "I4mm", "property": "refractive index and optical absorption", "method": {"name": "r²SCAN by independent particles, moved to HSE06's gap, without excitons, local fields, phonons or spin–orbit coupling", "program": "dft", "known_error": "In our tests on 54 crystals with direct gaps over 1.2 eV, it missed the refractive index measured below the gap by 3% on average, while Abbe numbers were about a quarter too high, and absorption near the edge was often only half the measured."}, "notes": ["The onsets share the error of HSE06's gap. In our tests on ten halides of Tl or Pb, HSE06 without spin–orbit coupling missed the measured gap by 0.3 eV on average, either way.", "In our tests on five halides of Tl or Pb, HSE06's gap with the coupling was 0.4 to 1.0 eV narrower than the measured one.", "Coordinates of k are in the reciprocal axes of the conventional cell.", "The remaining notes are on the crystal's structure and ground state.", "With spin–orbit coupling a gap in r²SCAN is usually too narrow, so it needn't be nearer the real one than the gap without."], "caution": "Some of these results are doubtful; see the notes after them.", "structure": {"cell": {"a": 4.031, "c": 13.96}, "sites": [["Pb", "2a", 0, 0, 0], ["Bi", "2a", 0, 0, 0.329], ["O", "4b", 0, 0.5, 0.4055], ["I", "2a", 0, 0, 0.6717]], "relaxed_in": "r²SCAN", "starting_structure": "a calculated one from the Materials Project"}, "values": {"refractive_index_at_long_wavelengths": 2.49, "electronic_permittivity": 6.22, "refractive_index_at_589_nm": 2.66, "refractive_index_at_589_nm_by_polarisation": {"across c": 2.71, "along c": 2.55}, "birefringence_at_long_wavelengths": 0.121, "birefringence_at_589_nm": 0.16, "abbe_number": 11, "onset_of_direct_absorption_at_1_per_μm_eV": 3.06, "onset_above_band_gap_eV": 0.43, "onset_of_direct_absorption_at_10_per_μm_eV": 3.2, "direct_absorption_at_589_nm_per_μm": 0, "efficiency_of_an_ideal_solar_cell_0.5_μm_thick_by_direct_absorption_percent": 3.2}, "ground_state": {"method": "r²SCAN", "program": "dft", "energy_above_hull_meV_per_atom": 17, "magnetic_order": "none"}, "notes_on_the_results": {"notes": ["Every transition is moved up by 0.48 eV, which makes the least direct gap 3.06 eV, as in HSE06. The band gap in HSE06 is 2.63 eV, and without phonons nothing is absorbed between the two.", "The transition across r²SCAN's least direct gap, at a point near k = (0.04, 0.04, 0.99), is allowed: its Kane energy 2|p|²/m is 1.10 eV, as a mean over polarisations (1.5 across c and 0.33 along c).", "The polarisations' onsets lie close together: their spread, from where one reaches 1 per μm to where all do, is 0.03 eV.", "Up to 10 eV, the mean ε₂, smoothed by 0.1 eV, has peaks of 10 at 5.6 eV and 9.8 at 6.1 eV.", "Sunlight (AM1.5G) offers 4.7 mA/cm² above the band gap of 2.63 eV, of which a film 500 nm thick on a mirror, with no reflection at its front, absorbs 1.5 by direct transitions. With only the radiative loss of a perfect absorber with that gap, a film's efficiency would be 3.2%. With so indirect a gap a real film also absorbs with a phonon's help, as silicon does, and could be far more efficient.", "Spin–orbit coupling, which is left out, narrows the least direct gap by 0.90 eV, and may move the onsets by as much. The Abbe number would be lower, with the edge so near to blue light. A solar cell's efficiency could be far from this one.", "The remaining notes are on the crystal's structure and ground state.", "The crystal lies 17 meV per atom above another structure of this formula, one from our own calculations in space group Cmcm.", "Without spin–orbit coupling, a wide gap in r²SCAN of an oxide of Bi is typically within about 10% of the measured edge of absorption."]}, "run_times": {"this_property": ["HSE06 single point with band energies (5 atoms, 72 k-points, bands at 2 k-points): 16 s on 16 vCPUs (Intel Xeon Platinum 8375C).", "r²SCAN single point with independent-particle optics (5 atoms, 147 k-points, 51 bands, k·p interpolation between the k-points): 24 s on 4 vCPUs (Intel Xeon).", "r²SCAN single point with independent-particle optics (5 atoms, 147 k-points, 1 k-point for the optics, 11 empty bands): 13 s on 4 vCPUs (Intel Xeon).", "Together these used 6.7 vCPU-minutes."]}}